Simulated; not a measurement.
{"formula": "SrTa2O6", "space_group": "Pnma", "property": "Raman spectrum", "method": {"name": "harmonic modes at Γ, from force constants, Born charges and Raman tensors by perturbation theory in r²SCAN, with Placzek's formula for a powder's areas at 532 nm and 300 K, off resonance", "program": "The DFT code, with our own scripts for the modes, their symmetries and their areas", "known_error": "In our tests on 40 insulators, half of 110 measured Raman lines were met within 1.4%, and nine in ten within 7%; the line of largest area was the one that is measured strongest in 8 of 10 crystals (whose spectra we took from memory), and no efficiency was set against a measured one."}, "notes": ["Strongest means of largest area. Widths aren't calculated, and a narrow line may stand taller.", "Only a few kinds of bond are examined in naming a mode's motion, so it may also stretch others.", "The values leave out spin–orbit coupling.", "The remaining notes are on the crystal's structure and ground state.", "In a wide-gap oxide of Ti, V, Nb, Ta, Mo or W, the gap in r²SCAN is typically 0 to 15% below the measured edge of absorption, by our tests."], "values": {"lines_allowed_by_symmetry": 54, "strongest_line_cm-1": 677, "strongest_line_percent_of_area": 25, "strongest_line_efficiency_1e-9_per_cm_per_sr": 280, "total_efficiency_1e-9_per_cm_per_sr": 1100, "lines": [{"frequency_cm-1": 45, "symmetry": "B1g", "area_percent_of_strongest": null, "kinetic_energy_and_motion": "Ta 100%"}, {"frequency_cm-1": 51, "symmetry": "B3g", "area_percent_of_strongest": 37, "kinetic_energy_and_motion": "Ta 99%"}, {"frequency_cm-1": 81, "symmetry": "Ag", "area_percent_of_strongest": 26, "kinetic_energy_and_motion": "Ta 75%, Sr 15%"}, {"frequency_cm-1": 92, "symmetry": "B1g", "area_percent_of_strongest": 1, "kinetic_energy_and_motion": "Ta 97%"}, {"frequency_cm-1": 93, "symmetry": "B2g", "area_percent_of_strongest": "<1", "kinetic_energy_and_motion": "Sr 90%"}, {"frequency_cm-1": 96, "symmetry": "Ag", "area_percent_of_strongest": 5, "kinetic_energy_and_motion": "Sr 75%, Ta 18%"}, {"frequency_cm-1": 138, "symmetry": "Ag", "area_percent_of_strongest": 18, "kinetic_energy_and_motion": "Sr 80%, O 15%"}, {"frequency_cm-1": 139, "symmetry": "B2g", "area_percent_of_strongest": 2, "kinetic_energy_and_motion": "Sr 88%"}, {"frequency_cm-1": 139, "symmetry": "B3g", "area_percent_of_strongest": 4, "kinetic_energy_and_motion": "Sr 47%, Ta 47%"}, {"frequency_cm-1": 164, "symmetry": "B2g", "area_percent_of_strongest": 16, "kinetic_energy_and_motion": "Ta 77%, O 20%"}, {"frequency_cm-1": 165, "symmetry": "Ag", "area_percent_of_strongest": 48, "kinetic_energy_and_motion": "O 45%, Ta 39%, Sr 16%"}, {"frequency_cm-1": 169, "symmetry": "B1g", "area_percent_of_strongest": "<1", "kinetic_energy_and_motion": "Sr 60%, Ta 20%, O 19%"}, {"frequency_cm-1": 169, "symmetry": "B3g", "area_percent_of_strongest": "<1", "kinetic_energy_and_motion": "Ta 71%, O 17%"}, {"frequency_cm-1": 176, "symmetry": "B2g", "area_percent_of_strongest": "<1", "kinetic_energy_and_motion": "Ta 72%, O 27%"}, {"frequency_cm-1": 193, "symmetry": "B2g", "area_percent_of_strongest": 1, "kinetic_energy_and_motion": "O 46%, Ta 41%"}, {"frequency_cm-1": 197, "symmetry": "Ag", "area_percent_of_strongest": 17, "kinetic_energy_and_motion": "Ta 51%, O 39%"}, {"frequency_cm-1": 201, "symmetry": "B1g", "area_percent_of_strongest": "<1", "kinetic_energy_and_motion": "Sr 39%, O 31%, Ta 30%"}, {"frequency_cm-1": 203, "symmetry": "B3g", "area_percent_of_strongest": "<1", "kinetic_energy_and_motion": "Ta 44%, Sr 31%, O 25%"}, {"frequency_cm-1": 217, "symmetry": "Ag", "area_percent_of_strongest": 4, "kinetic_energy_and_motion": "O 70%, Ta 28%"}, {"frequency_cm-1": 248, "symmetry": "B3g", "area_percent_of_strongest": 8, "kinetic_energy_and_motion": "O 67%, Ta 24%"}, {"frequency_cm-1": 256, "symmetry": "B1g", "area_percent_of_strongest": 3, "kinetic_energy_and_motion": "O 70%, Ta 30%"}, {"frequency_cm-1": 258, "symmetry": "B2g", "area_percent_of_strongest": 6, "kinetic_energy_and_motion": "O 74%, Ta 24%"}, {"frequency_cm-1": 269, "symmetry": "B2g", "area_percent_of_strongest": 8, "kinetic_energy_and_motion": "O 93%"}, {"frequency_cm-1": 280, "symmetry": "Ag", "area_percent_of_strongest": 10, "kinetic_energy_and_motion": "O 95%"}, {"frequency_cm-1": 309, "symmetry": "Ag", "area_percent_of_strongest": "<1", "kinetic_energy_and_motion": "O 93%"}, {"frequency_cm-1": 313, "symmetry": "B2g", "area_percent_of_strongest": 4, "kinetic_energy_and_motion": "O 86%"}, {"frequency_cm-1": 314, "symmetry": "Ag", "area_percent_of_strongest": 8, "kinetic_energy_and_motion": "O 61%, Ta 39%"}, {"frequency_cm-1": 331, "symmetry": "B3g", "area_percent_of_strongest": 7, "kinetic_energy_and_motion": "O 100%"}, {"frequency_cm-1": 334, "symmetry": "B1g", "area_percent_of_strongest": 5, "kinetic_energy_and_motion": "O 93%"}, {"frequency_cm-1": 351, "symmetry": "B2g", "area_percent_of_strongest": "<1", "kinetic_energy_and_motion": "O 74%, Ta 26%"}, {"frequency_cm-1": 353, "symmetry": "Ag", "area_percent_of_strongest": "<1", "kinetic_energy_and_motion": "O 83%, Ta 17%"}, {"frequency_cm-1": 360, "symmetry": "B1g", "area_percent_of_strongest": 4, "kinetic_energy_and_motion": "O 89%"}, {"frequency_cm-1": 378, "symmetry": "Ag", "area_percent_of_strongest": 7, "kinetic_energy_and_motion": "O 89%"}, {"frequency_cm-1": 381, "symmetry": "B2g", "area_percent_of_strongest": "<1", "kinetic_energy_and_motion": "O 94%"}, {"frequency_cm-1": 383, "symmetry": "B3g", "area_percent_of_strongest": 1, "kinetic_energy_and_motion": "O 91%"}, {"frequency_cm-1": 431, "symmetry": "B2g", "area_percent_of_strongest": "<1", "kinetic_energy_and_motion": "O 94%"}, {"frequency_cm-1": 453, "symmetry": "B2g", "area_percent_of_strongest": "<1", "kinetic_energy_and_motion": "O 93%"}, {"frequency_cm-1": 457, "symmetry": "B1g", "area_percent_of_strongest": 1, "kinetic_energy_and_motion": "O 100%; stretches Ta–O"}, {"frequency_cm-1": 457, "symmetry": "Ag", "area_percent_of_strongest": 7, "kinetic_energy_and_motion": "O 99%"}, {"frequency_cm-1": 465, "symmetry": "B3g", "area_percent_of_strongest": "<1", "kinetic_energy_and_motion": "O 99%; stretches Ta–O"}, {"frequency_cm-1": 489, "symmetry": "B2g", "area_percent_of_strongest": 3, "kinetic_energy_and_motion": "O 99%; stretches Ta–O"}, {"frequency_cm-1": 492, "symmetry": "Ag", "area_percent_of_strongest": 6, "kinetic_energy_and_motion": "O 99%; stretches Ta–O"}, {"frequency_cm-1": 507, "symmetry": "B1g", "area_percent_of_strongest": 1, "kinetic_energy_and_motion": "O 100%; stretches Ta–O"}, {"frequency_cm-1": 530, "symmetry": "B3g", "area_percent_of_strongest": 4, "kinetic_energy_and_motion": "O 100%; stretches Ta–O"}, {"frequency_cm-1": 617, "symmetry": "B3g", "area_percent_of_strongest": 6, "kinetic_energy_and_motion": "O 99%; stretches Ta–O"}, {"frequency_cm-1": 631, "symmetry": "B1g", "area_percent_of_strongest": "<1", "kinetic_energy_and_motion": "O 97%; stretches Ta–O"}, {"frequency_cm-1": 640, "symmetry": "B3g", "area_percent_of_strongest": 4, "kinetic_energy_and_motion": "O 97%; stretches Ta–O"}, {"frequency_cm-1": 644, "symmetry": "B1g", "area_percent_of_strongest": "<1", "kinetic_energy_and_motion": "O 98%; stretches Ta–O"}, {"frequency_cm-1": 654, "symmetry": "Ag", "area_percent_of_strongest": 8, "kinetic_energy_and_motion": "O 96%; stretches Ta–O"}, {"frequency_cm-1": 677, "symmetry": "Ag", "area_percent_of_strongest": 100, "kinetic_energy_and_motion": "O 99%; stretches Ta–O"}, {"frequency_cm-1": 678, "symmetry": "B2g", "area_percent_of_strongest": "<1", "kinetic_energy_and_motion": "O 97%; stretches Ta–O"}, {"frequency_cm-1": 874, "symmetry": "B2g", "area_percent_of_strongest": 7, "kinetic_energy_and_motion": "O 96%; stretches Ta–O"}, {"frequency_cm-1": 876, "symmetry": "B1g", "area_percent_of_strongest": "<1", "kinetic_energy_and_motion": "O 100%; stretches Ta–O"}, {"frequency_cm-1": 910, "symmetry": "B3g", "area_percent_of_strongest": "<1", "kinetic_energy_and_motion": "O 99%; stretches Ta–O"}], "optical_modes_by_where_symmetry_allows_them": {"Raman": "15Ag + 12B1g + 15B2g + 12B3g", "infrared": "14B1u + 11B2u + 14B3u", "neither Raman nor infrared": "12Au"}, "mean_electronic_permittivity": 4.47}, "structure": {"cell": {"a": 11.044, "b": 7.638, "c": 5.625}, "sites": [["Sr", "4c", 0.0394, 0.25, 0.0378], ["Ta", "8d", 0.1426, 0.5043, 0.5354], ["O", "4c", 0.1461, 0.25, 0.4695], ["O", "4c", 0.3702, 0.25, 0.1384], ["O", "8d", 0.0242, 0.5337, 0.2819], ["O", "8d", 0.2134, 0.0489, 0.859]], "relaxed_in": "r²SCAN", "starting_structure": "a measured one from the Crystallography Open Database"}, "ground_state": {"method": "r²SCAN", "program": "dft", "energy_above_hull_meV_per_atom": 0, "magnetic_order": "none"}, "notes_on_the_results": {"notes": ["Its lines under 50 cm⁻¹ aren't counted among the strongest, in the shares or in the efficiencies. They lie close to the laser's own line, and their areas go nearly as the inverse square of an unsure frequency. As calculated, and in percent of the strongest line above 50 cm⁻¹, the area is 12 at 45 cm⁻¹.", "In the vibration at 677 cm⁻¹, with the largest move of an atom taken as 0.1 Å, the first-order changes of length include −0.04 to +0.09 Å for Ta–O (1.91 to 2.13 Å long, and changing most at 1.95) and −0.09 to +0.01 Å for Sr–O (2.54 to 2.70 Å long, and changing most at 2.54).", "A separate calculation of its harmonic spectrum, by frozen waves, found no imaginary mode at its own wavevectors."]}, "run_times": {"this_property": ["r²SCAN DFPT Γ-point phonons, permittivity and Born charges with their ground state (36 atoms, 24 k-points, further k-points of its own for the field's response): 2.2 min on 16 vCPUs (AMD EPYC).", "r²SCAN DFPT Raman tensors and χ⁽²⁾ with their ground state (36 atoms, 12 k-points, 60-point k-mesh for the density and further k-points of its own for the field's response): 4.7 min on 16 vCPUs (AMD EPYC).", "Together these used 1.8 vCPU-hours."]}}